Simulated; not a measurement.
{"formula": "CdAs", "space_group": "Pbca", "property": "elastic stiffness", "method": {"name": "r²SCAN, from the stresses under strains of about 1% with the atoms relaxed, at 0 K", "program": "dft", "known_error": "In our tests of r²SCAN on semiconductors and insulators without moments, the bulk modulus was typically 6% from the measured one (167 crystals), and the shear modulus 4%, mostly too high (57)."}, "notes": ["The constants are the independent ones, in Voigt's notation, with x along a and y in the plane of a and b.", "The first three moduli are a polycrystal's, as Hill's means of Reuss's and Voigt's bounds, and they give the sound speeds and the Debye temperature. The hydrostatic bulk modulus is a single crystal's, in the limit of zero pressure. The minimum conductivity is Cahill's estimate of what vibrations alone would carry in the same solid fully disordered, at high temperature, and isn't the crystal's.", "An elastically stable crystal can still have unstable vibrations."], "caution": "The crystal's structure or ground state is in some doubt; see the notes after the results.", "structure": {"cell": {"a": 6.038, "b": 7.852, "c": 8.086}, "sites": [["Cd", "8c", 0.0456, 0.1301, 0.1383], ["As", "8c", 0.1331, 0.5648, 0.9047]], "relaxed_in": "r²SCAN", "starting_structure": "a calculated one from the Materials Project"}, "values": {"bulk_modulus_GPa": 58.6, "shear_modulus_GPa": 26.4, "young_modulus_GPa": 68.8, "poisson_ratio": 0.3, "elastically_stable": true, "elastic_constants_GPa": {"C11": 83.9, "C12": 46.3, "C13": 38.0, "C22": 105, "C23": 40.7, "C33": 92.0, "C44": 20.0, "C55": 34.8, "C66": 27.9}, "density_g_per_cm3": 6.49, "hydrostatic_bulk_modulus_GPa": 58.3, "bulk_modulus_bounds_GPa": [58.3, 58.9], "shear_modulus_bounds_GPa": [25.9, 26.9], "universal_anisotropy_index": 0.22, "bulk_over_shear_modulus": 2.22, "young_moduli_along_x_y_z_GPa": [58.2, 73.8, 69.9], "linear_compressibilities_along_x_y_z_per_TPa": [6.83, 4.11, 6.23], "longitudinal_sound_speed_km_per_s": 3.8, "transverse_sound_speed_km_per_s": 2.02, "mean_sound_speed_km_per_s": 2.25, "debye_temperature_K": 233, "minimum_lattice_thermal_conductivity_W_per_m_K": 0.52}, "measured": ["Measured: density 6.63 g/cm³ (orthorhombic)."], "ground_state": {"method": "r²SCAN", "program": "dft", "energy_above_hull_meV_per_atom": 11, "magnetic_order": "none"}, "notes_on_the_results": {"notes": ["The remaining notes are on the crystal's structure and ground state.", "In r²SCAN, a gap as narrow as this crystal's is often half the real one, or less."]}, "run_times": {"this_property": ["r²SCAN relaxation in a fixed cell for the elastic constants, 7 runs (16 atoms, 144 k-points): from 33 s (3 steps) to 1.8 min (5 steps) on 16 vCPUs (Intel Xeon), summing to 7.5 min."]}}